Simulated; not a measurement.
{"film": "amorphous In–Ga–Zn oxide (In:Ga:Zn = 2:1:3)", "defect": "one added H", "method": "Plane-wave PAW DFT in VASP 6.6.1, with the potentials In_d, Ga_d_GW, Zn, O and H, at 450 eV, in a periodic amorphous cell of about 72 metal atoms, made self-consistent at the one k-point (¼, ¼, ¼). Each run begins with a rough one in PBEsol, which in a charged cell gives a BRMIX warning, as it starts from neutral atoms. Every run is a single point at a structure that r²SCAN relaxed in our DFT code, in a cell that a learned potential had quenched. A defect's structure is a minimum from a search about one site. It needn't be the lowest there, nor its charge the stable one. The cell has one defect for about 100 O, and a uniform background cancels any charge. Its O are matched to the perfect film's by the least movement, which also names any vacant site, and a distance from the defect is from the nearest of that site and its H. r²SCAN and LAK are meta-GGAs, and HSE06 is a screened hybrid. A shift is a core electron's binding energy, as XPS sees it, less its element's mean in the perfect cell. An initial-state shift has no hole, and is that of the depth of r²SCAN's 1s level, for the metals too. A shift with the hole comes from the cost in total energy of taking an electron from one atom's O 1s, In 3d, Ga 2p or Zn 2p shell and out of the cell, while the valence electrons relax, without spin, and the atoms and the other core electrons are held. That cost less the 1s level's depth is set against its mean over eight O, or two atoms of that metal, drawn at random from the perfect cell, and the difference is added to the initial-state shift. A defect's cell is aligned with the perfect one on the levels of the half of the atoms that lie furthest from the defect. The atoms described are any hydroxyl's O, the nearest metal to any H on metal and, where electrons are trapped, the nearby metal or pair of metals whose spheres gain most s electrons in r²SCAN. Beside an H, those must also match the metals that hold the electrons in our DFT code. If that leaves no O or no metal, the most changed one is added, which is that within 4 Å whose 1s level the defect moves most, up or down. In, Ga and Zn count as bonded to O within 2.65, 2.35 and 2.5 Å, and to H within 2.45, 2.2 and 2.25, and H to O within 1.3.", "film's_making": "The film is modelled by 7 cubic, periodic and stoichiometric cells of 162 atoms, with no surface and no hydrogen of their own. A learned potential cooled each from a melt, at 10 K/ps from 1,900 to 700 K, at no pressure. 3 more of this film's cells were dropped for beginning to crystallise. r²SCAN relaxed the cells to zero pressure, though a cube keeps a shear stress of about 1 GPa, and aged them: it put a vacancy (neutral, and +2) or a proton at each O, or a hydride beside each metal atom, relaxed, undid that and relaxed again, and kept any form that was over 0.04 eV lower with no O–O or metal–metal bond. A wider search can still find lower ones. A sputtered or ALD film isn't made so, and its structure may differ.", "known_errors": "An initial-state shift can have the wrong sign beside a defect: in our first 450 or so defects, r²SCAN's hole added 0.4 to 1.0 eV at a hydroxyl, and took 0.3 to 1.0 eV from a metal with trapped electrons, 0.2 ± 0.1 from a hydride's metal and 0.1 ± 0.2 from an O beside a vacancy. Beside a charged defect that was alone, with no free carriers, the shifts would be roughly 0.2 eV higher for each positive charge and lower for each negative one, which can be 100% of them, and that isn't added. The few drawn atoms leave the zero of the shifts with a hole unsure by about 0.04 eV, or 8% of a shift of 0.5 eV. In five defects' cells, a cutoff of 600 eV or four k-points moved r²SCAN's shifts by at most 0.01 eV, or 2% of their mean size. Between gases, such shifts were within about 5% of those of PySCF with all electrons, though each metal had only two or three gases. No larger cell was tried, and no second code has repeated a film.", "lab_check": "Against hydroxyls' measured O 1s shifts in eight crystalline hydroxides and oxyhydroxides, r²SCAN's were 14% (0.16 eV) off on average, mostly too small, which passes our bar of 25%. LAK's and HSE06's were 12% off. In amorphous InGaZnO₄, ZnGa₂O₄ and ZnAl₂O₄, seven separations of O 1s from a metal's line, less the same in that metal's own oxide, were 92% (0.23 eV) off in r²SCAN, which misses that bar, though the sources themselves scatter by 0.1 to 0.3 eV. The shifts of metal–metal bonds in GaSe and InSe had the right sign and were 33% too small, but are too few for a test. No shift at a vacancy or a hydride was checked.", "series": "XPS shifts: added H atoms in amorphous In–Ga–Zn oxide (In:Ga:Zn = 2:1:3)", "cell": {"name": "cell 5, site 73", "atoms_with_no_defect": "In24 Ga12 Zn36 O90", "side_Å": 12.71, "film's_density_g/cm³": 6.06}, "charge": "−1", "hydrogen_is": "H on metal", "atoms_within_4_Å_of_the_defect_or_described_below,_by_their_numbers_in_this_cell,_xyz_in_Å": "H 162: 0.00 0.00 0.00; Zn 58: 0.83 -1.05 -1.30; In 8: -0.62 -1.29 1.22; Zn 46: 0.55 1.67 1.12; Zn 59: -1.59 1.13 -0.95; O 110: -0.91 -0.28 -2.15; O 77: -0.23 2.34 -0.46; O 102: 1.17 -0.17 2.13; O 86: 0.36 -2.59 -0.12; O 142: 2.67 -0.29 -0.50; O 90: -1.95 0.21 1.97; O 73: -2.42 -2.15 0.12; In 10: 3.10 0.25 1.46; O 101: -3.43 0.43 -0.38; O 138: 2.43 2.26 1.37; In 13: -2.79 -1.34 -1.88; O 81: 1.23 -1.42 -3.20; Zn 52: 1.18 3.06 -1.76; In 4: 0.21 0.72 -3.65; O 128: -0.60 -2.22 3.07; O 115: 0.21 2.32 3.05; O 154: 2.06 1.48 -2.91; Ga 34: 0.76 0.64 3.74", "about_this_form": ["This form came from a search for H on metal, which usually isn't the lowest at this charge: in r²SCAN a hydroxyl beside a metal–metal bond is often lower.", "The film doesn't go back once this defect is undone, so its changes include a lasting rearrangement."], "atoms": [{"line": "O 1s of atom 90", "is": "the most changed O within 4 Å", "neighbours_(and_how_many_O_each_metal_has)": "Ga at 1.89 Å (5 O), In at 2.15 Å (5 O), In at 2.16 Å (6 O)", "from_the_defect_Å": 2.78, "in_the_perfect_film": "Ga at 1.92 Å (5 O), Zn at 2.03 Å (5 O), In at 2.13 Å (5 O)", "moved_from_there_Å": 0.84, "initial-state_shift_in_r²SCAN_eV": -0.45, "of_which_the_change_from_the_perfect_film_eV": -0.5, "shift_with_the_hole_eV": {"r²SCAN": -0.65, "LAK": -0.63, "HSE06": -0.65}}, {"line": "Zn 2p of atom 58", "is": "the nearest metal to an H on metal", "neighbours": "O at 1.98, 2.00, 2.08 and 2.14 Å; H at 1.87 Å; nearest metal In at 2.92 Å", "from_the_defect_Å": 1.86, "in_the_perfect_film": "O at 1.94, 1.97, 2.03 and 2.04 Å; nearest metal Zn at 2.94 Å", "moved_from_there_Å": 0.22, "initial-state_shift_in_r²SCAN_eV": 0.2, "of_which_the_change_from_the_perfect_film_eV": -0.06, "shift_with_the_hole_eV": {"r²SCAN": 0.03, "LAK": 0.03, "HSE06": 0.01}}], "other_atoms_within_4_Å": {"columns": "the atom (and its neighbours), its distance from the defect in Å, its initial-state shift in r²SCAN, and the change in that from the perfect film, in eV", "rows": ["In 8 (5 O and 1 H, was 5 O) 1.88 -0.29 -0.45", "Zn 46 (4 O and 1 H, was 4 O) 2.08 0.36 0.06", "Zn 59 (4 O and 1 H, was 5 O) 2.17 -0.14 0.10", "O 110 (In2Zn2) 2.35 -0.22 -0.22", "O 77 (Zn4) 2.40 0.03 0.08", "O 102 (In2GaZn) 2.44 0.29 -0.40", "O 86 (In2GaZn, was InGaZn) 2.62 -0.17 -0.24", "O 142 (In2Zn2) 2.73 0.47 -0.10", "O 73 (In3Zn) 3.24 -0.05 -0.31", "In 10 (4 O) 3.44 0.63 -0.11", "O 101 (InGaZn2, was In2GaZn2) 3.48 0.20 0.07", "O 138 (In2Zn2) 3.59 -0.23 -0.06", "In 13 (6 O) 3.62 0.16 -0.05", "O 81 (InZn3) 3.71 -0.08 -0.23", "Zn 52 (5 O) 3.72 -0.01 0.07", "In 4 (6 O) 3.73 -0.01 -0.14", "O 128 (In2Zn2) 3.83 -0.43 -0.50", "O 115 (In2GaZn) 3.84 0.35 -0.12", "O 154 (In3Zn) 3.86 -0.35 0.01", "Ga 34 (4 O) 3.87 -0.12 -0.29"]}, "initial-state_shifts_in_r²SCAN_of_the_cell's_90_O": {"mean_change_from_the_perfect_film_of_the_13_within_4_Å_eV": -0.19, "greatest_eV": {"here": 0.64, "at_the_same_sites_in_the_perfect_film": 0.69}, "number_over_+0.8_eV": {"here": 0, "at_the_same_sites_in_the_perfect_film": 0}}, "rough_addition_to_the_shifts_beside_the_defect_if_it_were_alone,_with_no_background_or_free_carriers,_as_a_point_charge_in_the_film's_calculated_static_permittivity_eV": -0.18, "mean_seconds_for_one_hole_on_16_vCPUs,_with_the_last_two_starting_from_r²SCAN's_orbitals": {"the start in PBEsol": 228, "r²SCAN": 350, "LAK": 382, "HSE06": 2272}, "run_times": ["r²SCAN ground state, with core levels and field gradients, in VASP, 2 runs (162 to 163 atoms): 581 to 600 s each on 16 vCPUs (AMD EPYC).", "single points with a core hole in r²SCAN, then LAK, then HSE06, in VASP, 2 runs (163 atoms): 2,916 to 3,555 s each on 16 vCPUs (AMD EPYC, Intel Xeon).", "LAK ground state, with core levels and field gradients, in VASP (163 atoms): 918 s on 16 vCPUs (Intel Xeon).", "HSE06 ground state, with core levels and field gradients, in VASP (163 atoms): 3,689 s on 16 vCPUs (AMD EPYC)."]}